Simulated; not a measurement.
{"series": "H₂O splitting across the bonds of phosphosilicate glass with one P to eight Si", "what_changes": "the bond", "about": "These values are gathered from the members' own records, and the series may have further members that aren't given here. A pair of members is compared in the methods that have both. The methods disagree on it if two put it in opposite orders, each by more than any stated margin, and it's otherwise too close to tell if one is within that margin. Signs are counted likewise. A percentage is null where the mean size is within the margin. Agreement between methods doesn't show that they're right.", "quantities": [{"quantity": "the lowest top over the free gas, in eV", "methods_and_checks": ["Plane-wave PAW DFT in VASP 6.6.1, at Γ, in periodic amorphous cells with no surface, which a learned potential quenched or annealed and DFT relaxed. The learned potential PET-MAD searched the bonds, and r²SCAN+rVV10 repeated a few. The other methods are single points at its structures. A molecule H–Y splits across a bond M–X, to give M–Y and X–H. It reacts, with no second one to help it, and energies have no zero-point term. A top is a path's highest saddle, and its barrier counts from the lowest minimum found before it, inside the film. A lowest value is among the few bonds that DFT repeated, and a typical one is a mean over about three near the potential's median. Energies over the free gas include the strain of making room in a cell of fixed volume, which a surface would spare, and which can outweigh the bonds' own energies in a dense film or for a large molecule. At a metal, Y usually ends among several cations, of which M is only one and needn't be the nearest, so a film's different bonds can give much the same products. In a silicate X may have no second Si, so that the reaction there cuts no bridge between two Si. These reactions missed our thin check against measurements: the lowest energies of reaction were about 1.1 eV (530%) too low, the measured ones lay between our lowest and typical ones, and one of three orders was wrong. In small molecules all four functionals put such tops about 0.2 eV (15%) under CCSD(T)'s, so their agreement doesn't bound the error. A typical value is also unsure by about 0.2 eV (11 to 27%), from the choice of bonds. In films with a metal, a harder search moved values by up to 0.4 eV (about half their size), and a large molecule's typical ones by far more."], "members": [{"member": "P=O", "note": "M and X stay bonded. The path's own end is only 0.03 eV under its top, so the way on to the products' lowest form may pass higher.", "r²SCAN+rVV10": 0.25, "r²SCAN": 0.47, "rev-vdW-DF2": 0.23, "PBE0-D3(BJ)": 0.37}, {"member": "P–O", "note": "The path's stretches weren't all joined by saddles' own descents, so it may have a further hump.", "r²SCAN+rVV10": 0.68, "r²SCAN": 0.9, "rev-vdW-DF2": 0.82, "PBE0-D3(BJ)": 0.81}, {"member": "Si–O", "r²SCAN+rVV10": 0.2, "r²SCAN": 0.41, "rev-vdW-DF2": 0.24, "PBE0-D3(BJ)": 0.33}], "agreement": {"margin": 0.1, "all methods": {"on_each_member's_sign": {"agree": 3, "disagree": 0}, "on_each_pair's_order": {"agree": 2, "disagree": 0, "too_close_to_tell": 1}}, "r²SCAN against r²SCAN+rVV10": {"on_each_member's_sign": {"agree": 3, "disagree": 0}, "on_each_pair's_order": {"agree": 2, "disagree": 0, "too_close_to_tell": 1}, "mean_difference": 0.217, "mean_absolute_difference_as_percent_of_the_mean_size": 57.5, "mean_absolute_difference_in_changes_between_members_as_percent_of_their_mean_size": 2.1}, "rev-vdW-DF2 against r²SCAN+rVV10": {"on_each_member's_sign": {"agree": 3, "disagree": 0}, "on_each_pair's_order": {"agree": 2, "disagree": 0, "too_close_to_tell": 1}, "mean_difference": 0.0533, "mean_absolute_difference_as_percent_of_the_mean_size": 17.7, "mean_absolute_difference_in_changes_between_members_as_percent_of_their_mean_size": 33.3}, "PBE0-D3(BJ) against r²SCAN+rVV10": {"on_each_member's_sign": {"agree": 3, "disagree": 0}, "on_each_pair's_order": {"agree": 2, "disagree": 0, "too_close_to_tell": 1}, "mean_difference": 0.127, "mean_absolute_difference_as_percent_of_the_mean_size": 33.6, "mean_absolute_difference_in_changes_between_members_as_percent_of_their_mean_size": 2.1}}}, {"quantity": "the barrier at the bond with the lowest top, in eV", "methods_and_checks": ["Plane-wave PAW DFT in VASP 6.6.1, at Γ, in periodic amorphous cells with no surface, which a learned potential quenched or annealed and DFT relaxed. The learned potential PET-MAD searched the bonds, and r²SCAN+rVV10 repeated a few. The other methods are single points at its structures. A molecule H–Y splits across a bond M–X, to give M–Y and X–H. It reacts, with no second one to help it, and energies have no zero-point term. A top is a path's highest saddle, and its barrier counts from the lowest minimum found before it, inside the film. A lowest value is among the few bonds that DFT repeated, and a typical one is a mean over about three near the potential's median. Energies over the free gas include the strain of making room in a cell of fixed volume, which a surface would spare, and which can outweigh the bonds' own energies in a dense film or for a large molecule. At a metal, Y usually ends among several cations, of which M is only one and needn't be the nearest, so a film's different bonds can give much the same products. In a silicate X may have no second Si, so that the reaction there cuts no bridge between two Si. These reactions missed our thin check against measurements: the lowest energies of reaction were about 1.1 eV (530%) too low, the measured ones lay between our lowest and typical ones, and one of three orders was wrong. In small molecules all four functionals put such tops about 0.2 eV (15%) under CCSD(T)'s, so their agreement doesn't bound the error. A typical value is also unsure by about 0.2 eV (11 to 27%), from the choice of bonds. In films with a metal, a harder search moved values by up to 0.4 eV (about half their size), and a large molecule's typical ones by far more."], "members": [{"member": "P=O", "note": "M and X stay bonded. The path's own end is only 0.03 eV under its top, so the way on to the products' lowest form may pass higher.", "r²SCAN+rVV10": 0.75, "r²SCAN": 0.75, "rev-vdW-DF2": 0.61, "PBE0-D3(BJ)": 0.73}, {"member": "P–O", "note": "The path's stretches weren't all joined by saddles' own descents, so it may have a further hump.", "r²SCAN+rVV10": 1.26, "r²SCAN": 1.27, "rev-vdW-DF2": 1.2, "PBE0-D3(BJ)": 1.29}, {"member": "Si–O", "r²SCAN+rVV10": 0.83, "r²SCAN": 0.84, "rev-vdW-DF2": 0.73, "PBE0-D3(BJ)": 0.89}], "agreement": {"margin": 0.1, "all methods": {"on_each_member's_sign": {"agree": 3, "disagree": 0}, "on_each_pair's_order": {"agree": 2, "disagree": 0, "too_close_to_tell": 1}}, "r²SCAN against r²SCAN+rVV10": {"on_each_member's_sign": {"agree": 3, "disagree": 0}, "on_each_pair's_order": {"agree": 2, "disagree": 0, "too_close_to_tell": 1}, "mean_difference": 0.00667, "mean_absolute_difference_as_percent_of_the_mean_size": 0.7, "mean_absolute_difference_in_changes_between_members_as_percent_of_their_mean_size": 2.0}, "rev-vdW-DF2 against r²SCAN+rVV10": {"on_each_member's_sign": {"agree": 3, "disagree": 0}, "on_each_pair's_order": {"agree": 2, "disagree": 0, "too_close_to_tell": 1}, "mean_difference": -0.1, "mean_absolute_difference_as_percent_of_the_mean_size": 10.6, "mean_absolute_difference_in_changes_between_members_as_percent_of_their_mean_size": 15.7}, "PBE0-D3(BJ) against r²SCAN+rVV10": {"on_each_member's_sign": {"agree": 3, "disagree": 0}, "on_each_pair's_order": {"agree": 2, "disagree": 0, "too_close_to_tell": 1}, "mean_difference": 0.0233, "mean_absolute_difference_as_percent_of_the_mean_size": 3.9, "mean_absolute_difference_in_changes_between_members_as_percent_of_their_mean_size": 15.7}}}, {"quantity": "the lowest energy of reaction, in eV", "methods_and_checks": ["Plane-wave PAW DFT in VASP 6.6.1, at Γ, in periodic amorphous cells with no surface, which a learned potential quenched or annealed and DFT relaxed. The learned potential PET-MAD searched the bonds, and r²SCAN+rVV10 repeated a few. The other methods are single points at its structures. A molecule H–Y splits across a bond M–X, to give M–Y and X–H. It reacts, with no second one to help it, and energies have no zero-point term. A top is a path's highest saddle, and its barrier counts from the lowest minimum found before it, inside the film. A lowest value is among the few bonds that DFT repeated, and a typical one is a mean over about three near the potential's median. Energies over the free gas include the strain of making room in a cell of fixed volume, which a surface would spare, and which can outweigh the bonds' own energies in a dense film or for a large molecule. At a metal, Y usually ends among several cations, of which M is only one and needn't be the nearest, so a film's different bonds can give much the same products. In a silicate X may have no second Si, so that the reaction there cuts no bridge between two Si. These reactions missed our thin check against measurements: the lowest energies of reaction were about 1.1 eV (530%) too low, the measured ones lay between our lowest and typical ones, and one of three orders was wrong. In small molecules all four functionals put such tops about 0.2 eV (15%) under CCSD(T)'s, so their agreement doesn't bound the error. A typical value is also unsure by about 0.2 eV (11 to 27%), from the choice of bonds. In films with a metal, a harder search moved values by up to 0.4 eV (about half their size), and a large molecule's typical ones by far more."], "members": [{"member": "P=O", "note": "M and X stay bonded.", "r²SCAN+rVV10": -0.15, "r²SCAN": 0.09, "rev-vdW-DF2": -0.08, "PBE0-D3(BJ)": 0.0}, {"member": "P–O", "r²SCAN+rVV10": -0.96, "r²SCAN": -0.78, "rev-vdW-DF2": -0.87, "PBE0-D3(BJ)": -0.91}, {"member": "Si–O", "r²SCAN+rVV10": -0.87, "r²SCAN": -0.67, "rev-vdW-DF2": -0.67, "PBE0-D3(BJ)": -0.82}], "agreement": {"margin": 0.1, "all methods": {"on_each_member's_sign": {"agree": 2, "disagree": 0, "too_close_to_tell": 1}, "on_each_pair's_order": {"agree": 2, "disagree": 0, "too_close_to_tell": 1}}, "r²SCAN against r²SCAN+rVV10": {"on_each_member's_sign": {"agree": 2, "disagree": 0, "too_close_to_tell": 1}, "on_each_pair's_order": {"agree": 2, "disagree": 0, "too_close_to_tell": 1}, "mean_difference": 0.207, "mean_absolute_difference_as_percent_of_the_mean_size": 31.3, "mean_absolute_difference_in_changes_between_members_as_percent_of_their_mean_size": 7.4}, "rev-vdW-DF2 against r²SCAN+rVV10": {"on_each_member's_sign": {"agree": 2, "disagree": 0, "too_close_to_tell": 1}, "on_each_pair's_order": {"agree": 2, "disagree": 0, "too_close_to_tell": 1}, "mean_difference": 0.12, "mean_absolute_difference_as_percent_of_the_mean_size": 18.2, "mean_absolute_difference_in_changes_between_members_as_percent_of_their_mean_size": 16.0}, "PBE0-D3(BJ) against r²SCAN+rVV10": {"on_each_member's_sign": {"agree": 2, "disagree": 0, "too_close_to_tell": 1}, "on_each_pair's_order": {"agree": 2, "disagree": 0, "too_close_to_tell": 1}, "mean_difference": 0.0833, "mean_absolute_difference_as_percent_of_the_mean_size": 12.6, "mean_absolute_difference_in_changes_between_members_as_percent_of_their_mean_size": 12.3}}}, {"quantity": "a typical top over the free gas, in eV", "methods_and_checks": ["Plane-wave PAW DFT in VASP 6.6.1, at Γ, in periodic amorphous cells with no surface, which a learned potential quenched or annealed and DFT relaxed. The learned potential PET-MAD searched the bonds, and r²SCAN+rVV10 repeated a few. The other methods are single points at its structures. A molecule H–Y splits across a bond M–X, to give M–Y and X–H. It reacts, with no second one to help it, and energies have no zero-point term. A top is a path's highest saddle, and its barrier counts from the lowest minimum found before it, inside the film. A lowest value is among the few bonds that DFT repeated, and a typical one is a mean over about three near the potential's median. Energies over the free gas include the strain of making room in a cell of fixed volume, which a surface would spare, and which can outweigh the bonds' own energies in a dense film or for a large molecule. At a metal, Y usually ends among several cations, of which M is only one and needn't be the nearest, so a film's different bonds can give much the same products. In a silicate X may have no second Si, so that the reaction there cuts no bridge between two Si. These reactions missed our thin check against measurements: the lowest energies of reaction were about 1.1 eV (530%) too low, the measured ones lay between our lowest and typical ones, and one of three orders was wrong. In small molecules all four functionals put such tops about 0.2 eV (15%) under CCSD(T)'s, so their agreement doesn't bound the error. A typical value is also unsure by about 0.2 eV (11 to 27%), from the choice of bonds. In films with a metal, a harder search moved values by up to 0.4 eV (about half their size), and a large molecule's typical ones by far more."], "members": [{"member": "P=O", "note": "It's over 3 bonds. M and X stay bonded at 3 of them.", "r²SCAN+rVV10": 0.85, "r²SCAN": 1.07, "rev-vdW-DF2": 0.85, "PBE0-D3(BJ)": 1.0}, {"member": "P–O", "note": "It's over 3 bonds. A doubt at one of them: The path's stretches weren't all joined by saddles' own descents, so it may have a further hump. A doubt at one of them: The path's stretches weren't all joined by saddles' own descents, so it may have a further hump. A doubt at one of them: The path's stretches weren't all joined by saddles' own descents, so it may have a further hump.", "r²SCAN+rVV10": 1.1, "r²SCAN": 1.32, "rev-vdW-DF2": 1.09, "PBE0-D3(BJ)": 1.25}, {"member": "Si–O", "note": "It's over 3 bonds. A doubt at one of them: With the gas taken from the path's start, the film relaxes to a form 0.10 eV over its first, so energies over the bare film may be too high by as much, and the barrier off by as much.", "r²SCAN+rVV10": 1.39, "r²SCAN": 1.6, "rev-vdW-DF2": 1.37, "PBE0-D3(BJ)": 1.52}], "agreement": {"margin": 0.1, "all methods": {"on_each_member's_sign": {"agree": 3, "disagree": 0}, "on_each_pair's_order": {"agree": 3, "disagree": 0}}, "r²SCAN against r²SCAN+rVV10": {"on_each_member's_sign": {"agree": 3, "disagree": 0}, "on_each_pair's_order": {"agree": 3, "disagree": 0}, "mean_difference": 0.217, "mean_absolute_difference_as_percent_of_the_mean_size": 19.5, "mean_absolute_difference_in_changes_between_members_as_percent_of_their_mean_size": 1.9}, "rev-vdW-DF2 against r²SCAN+rVV10": {"on_each_member's_sign": {"agree": 3, "disagree": 0}, "on_each_pair's_order": {"agree": 3, "disagree": 0}, "mean_difference": -0.01, "mean_absolute_difference_as_percent_of_the_mean_size": 0.9, "mean_absolute_difference_in_changes_between_members_as_percent_of_their_mean_size": 3.7}, "PBE0-D3(BJ) against r²SCAN+rVV10": {"on_each_member's_sign": {"agree": 3, "disagree": 0}, "on_each_pair's_order": {"agree": 3, "disagree": 0}, "mean_difference": 0.143, "mean_absolute_difference_as_percent_of_the_mean_size": 12.9, "mean_absolute_difference_in_changes_between_members_as_percent_of_their_mean_size": 3.7}}}, {"quantity": "a typical barrier, in eV", "methods_and_checks": ["Plane-wave PAW DFT in VASP 6.6.1, at Γ, in periodic amorphous cells with no surface, which a learned potential quenched or annealed and DFT relaxed. The learned potential PET-MAD searched the bonds, and r²SCAN+rVV10 repeated a few. The other methods are single points at its structures. A molecule H–Y splits across a bond M–X, to give M–Y and X–H. It reacts, with no second one to help it, and energies have no zero-point term. A top is a path's highest saddle, and its barrier counts from the lowest minimum found before it, inside the film. A lowest value is among the few bonds that DFT repeated, and a typical one is a mean over about three near the potential's median. Energies over the free gas include the strain of making room in a cell of fixed volume, which a surface would spare, and which can outweigh the bonds' own energies in a dense film or for a large molecule. At a metal, Y usually ends among several cations, of which M is only one and needn't be the nearest, so a film's different bonds can give much the same products. In a silicate X may have no second Si, so that the reaction there cuts no bridge between two Si. These reactions missed our thin check against measurements: the lowest energies of reaction were about 1.1 eV (530%) too low, the measured ones lay between our lowest and typical ones, and one of three orders was wrong. In small molecules all four functionals put such tops about 0.2 eV (15%) under CCSD(T)'s, so their agreement doesn't bound the error. A typical value is also unsure by about 0.2 eV (11 to 27%), from the choice of bonds. In films with a metal, a harder search moved values by up to 0.4 eV (about half their size), and a large molecule's typical ones by far more."], "members": [{"member": "P=O", "note": "It's over 3 bonds. M and X stay bonded at 3 of them.", "r²SCAN+rVV10": 1.35, "r²SCAN": 1.36, "rev-vdW-DF2": 1.22, "PBE0-D3(BJ)": 1.4}, {"member": "P–O", "note": "It's over 3 bonds. A doubt at one of them: The path's stretches weren't all joined by saddles' own descents, so it may have a further hump. A doubt at one of them: The path's stretches weren't all joined by saddles' own descents, so it may have a further hump. A doubt at one of them: The path's stretches weren't all joined by saddles' own descents, so it may have a further hump.", "r²SCAN+rVV10": 1.66, "r²SCAN": 1.67, "rev-vdW-DF2": 1.52, "PBE0-D3(BJ)": 1.69}, {"member": "Si–O", "note": "It's over 3 bonds. A doubt at one of them: With the gas taken from the path's start, the film relaxes to a form 0.10 eV over its first, so energies over the bare film may be too high by as much, and the barrier off by as much.", "r²SCAN+rVV10": 1.78, "r²SCAN": 1.79, "rev-vdW-DF2": 1.63, "PBE0-D3(BJ)": 1.8}], "agreement": {"margin": 0.1, "all methods": {"on_each_member's_sign": {"agree": 3, "disagree": 0}, "on_each_pair's_order": {"agree": 3, "disagree": 0}}, "r²SCAN against r²SCAN+rVV10": {"on_each_member's_sign": {"agree": 3, "disagree": 0}, "on_each_pair's_order": {"agree": 3, "disagree": 0}, "mean_difference": 0.01, "mean_absolute_difference_as_percent_of_the_mean_size": 0.6, "mean_absolute_difference_in_changes_between_members_as_percent_of_their_mean_size": 0.0}, "rev-vdW-DF2 against r²SCAN+rVV10": {"on_each_member's_sign": {"agree": 3, "disagree": 0}, "on_each_pair's_order": {"agree": 3, "disagree": 0}, "mean_difference": -0.14, "mean_absolute_difference_as_percent_of_the_mean_size": 8.8, "mean_absolute_difference_in_changes_between_members_as_percent_of_their_mean_size": 4.7}, "PBE0-D3(BJ) against r²SCAN+rVV10": {"on_each_member's_sign": {"agree": 3, "disagree": 0}, "on_each_pair's_order": {"agree": 3, "disagree": 0}, "mean_difference": 0.0333, "mean_absolute_difference_as_percent_of_the_mean_size": 2.1, "mean_absolute_difference_in_changes_between_members_as_percent_of_their_mean_size": 7.0}}}, {"quantity": "a typical energy of reaction, in eV", "methods_and_checks": ["Plane-wave PAW DFT in VASP 6.6.1, at Γ, in periodic amorphous cells with no surface, which a learned potential quenched or annealed and DFT relaxed. The learned potential PET-MAD searched the bonds, and r²SCAN+rVV10 repeated a few. The other methods are single points at its structures. A molecule H–Y splits across a bond M–X, to give M–Y and X–H. It reacts, with no second one to help it, and energies have no zero-point term. A top is a path's highest saddle, and its barrier counts from the lowest minimum found before it, inside the film. A lowest value is among the few bonds that DFT repeated, and a typical one is a mean over about three near the potential's median. Energies over the free gas include the strain of making room in a cell of fixed volume, which a surface would spare, and which can outweigh the bonds' own energies in a dense film or for a large molecule. At a metal, Y usually ends among several cations, of which M is only one and needn't be the nearest, so a film's different bonds can give much the same products. In a silicate X may have no second Si, so that the reaction there cuts no bridge between two Si. These reactions missed our thin check against measurements: the lowest energies of reaction were about 1.1 eV (530%) too low, the measured ones lay between our lowest and typical ones, and one of three orders was wrong. In small molecules all four functionals put such tops about 0.2 eV (15%) under CCSD(T)'s, so their agreement doesn't bound the error. A typical value is also unsure by about 0.2 eV (11 to 27%), from the choice of bonds. In films with a metal, a harder search moved values by up to 0.4 eV (about half their size), and a large molecule's typical ones by far more."], "members": [{"member": "P=O", "note": "It's over 3 bonds. M and X stay bonded at 3 of them.", "r²SCAN+rVV10": 0.13, "r²SCAN": 0.35, "rev-vdW-DF2": 0.17, "PBE0-D3(BJ)": 0.25}, {"member": "P–O", "note": "It's over 3 bonds.", "r²SCAN+rVV10": -0.08, "r²SCAN": 0.14, "rev-vdW-DF2": -0.01, "PBE0-D3(BJ)": 0.06}, {"member": "Si–O", "note": "It's over 3 bonds. A doubt at one of them: With the gas taken from the path's start, the film relaxes to a form 0.10 eV over its first, so energies over the bare film may be too high by as much, and the barrier off by as much.", "r²SCAN+rVV10": 0.33, "r²SCAN": 0.54, "rev-vdW-DF2": 0.36, "PBE0-D3(BJ)": 0.46}], "agreement": {"margin": 0.1, "all methods": {"on_each_member's_sign": {"agree": 2, "disagree": 0, "too_close_to_tell": 1}, "on_each_pair's_order": {"agree": 3, "disagree": 0}}, "r²SCAN against r²SCAN+rVV10": {"on_each_member's_sign": {"agree": 2, "disagree": 0, "too_close_to_tell": 1}, "on_each_pair's_order": {"agree": 3, "disagree": 0}, "mean_difference": 0.217, "mean_absolute_difference_as_percent_of_the_mean_size": 120.4, "mean_absolute_difference_in_changes_between_members_as_percent_of_their_mean_size": 2.4}, "rev-vdW-DF2 against r²SCAN+rVV10": {"on_each_member's_sign": {"agree": 2, "disagree": 0, "too_close_to_tell": 1}, "on_each_pair's_order": {"agree": 3, "disagree": 0}, "mean_difference": 0.0467, "mean_absolute_difference_as_percent_of_the_mean_size": 25.9, "mean_absolute_difference_in_changes_between_members_as_percent_of_their_mean_size": 9.8}, "PBE0-D3(BJ) against r²SCAN+rVV10": {"on_each_member's_sign": {"agree": 2, "disagree": 0, "too_close_to_tell": 1}, "on_each_pair's_order": {"agree": 3, "disagree": 0}, "mean_difference": 0.13, "mean_absolute_difference_as_percent_of_the_mean_size": 72.2, "mean_absolute_difference_in_changes_between_members_as_percent_of_their_mean_size": 4.9}}}]}